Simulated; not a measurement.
{"formula": "Sr6In2N", "space_group": "Fm-3m", "property": "surface energy and work function", "of": {"face": "(1 1 1)", "termination": "Sr3In, with N at 1.49 Å beneath it as cut"}, "method": {"name": "r²SCAN on a slab", "program": "dft", "known_error": "In our r²SCAN tests on four faces of Fe and Ni, work functions were 0.25 to 1.0 eV too low, and Fe's mean surface energy matched measurement; other magnets' are untested."}, "notes": ["The slab was started in the crystal's magnetic order, and no other was tried at the face.", "The surface stress is rough: in our test on one face of a metal, it went from 0.8 to 1.9 N/m with the mesh and the thickness.", "The moments are sizes, for each element's outermost atoms, however deep those lie. Each is within a sphere whose radius is about 0.4 of its atom's shortest bond, so a change in that bond at the face changes the value by that alone.", "The cut breaks 12.0 Sr–In (3.80 Å) bonds per nm², for the two new faces together.", "The slab is bare and stoichiometric. A learned potential (PET-OMat) chose its cut and starting positions, from which r²SCAN relaxed it, with its middle held. A reconstruction may have been missed, and no other thickness was tried.", "The remaining notes are on the crystal's structure and ground state.", "r²SCAN can give a metal moments that are too large, or that the real one lacks, and can choose the wrong order."], "structure": {"cell": {"a": 10.749}, "sites": [["Sr", "24e", 0.2374, 0, 0], ["In", "8c", 0.25, 0.25, 0.25], ["N", "4a", 0, 0, 0]], "relaxed_in": "r²SCAN", "starting_structure": "a calculated one from the Alexandria database", "slab": {"atoms": 18, "thickness_A": 12.4, "surface_cell": {"a": 7.6, "b": 7.6, "gamma": 120.0}}}, "values": {"surface_energy_J_per_m2": 0.52, "work_function_eV": 3.11, "tensile_surface_stress_averaged_over_directions_N_per_m": 0.1, "outer_atoms_move_out_from_slab_middle_A": {"Sr": -0.05, "In": -0.28}, "moment_within_spheres_of_topmost_atoms_μB": {"In": 0.28}, "their_moment_within_spheres_in_the_crystal_μB": {"In": 0.31}}, "ground_state": {"method": "r²SCAN", "program": "dft", "energy_above_hull_meV_per_atom": 0, "magnetic_order": "ferromagnetic"}, "run_times": {"this_property": ["The learned potential PET-OMat, first guess at the structure, which DFT may not use (9 atoms): 8 s on 4 vCPUs (AMD EPYC).", "The learned potential PET-OMat, screening and relaxations of candidate slabs, 3 runs (at most 96 atoms): from 44 s (1 face) to 2.4 min (8 faces) on 16 vCPUs, summing to 3.9 min.", "r²SCAN relaxation in a fixed cell, 3 runs (spin-polarised, cell with vacuum): from 37 s (18 atoms, 25 k-points, 4 steps) to 2.8 min (27 atoms, 20 k-points, 5 steps) on 16 vCPUs (Intel Xeon), summing to 5.6 min.", "r²SCAN single point, 6 runs (spin-polarised): from 40 s (18 atoms, 64 k-points, cell with vacuum) to 5.8 min (27 atoms, 48 k-points, cell with vacuum) on 16 vCPUs, summing to 14 min.", "Together these used 6.2 vCPU-hours.", "These runs were for 3 cuts of its faces together."]}}